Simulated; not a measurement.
{"formula": "Ni6AlAs", "space_group": "P4/mmm", "property": "Bader charges", "method": {"name": "r²SCAN, with Bader's analysis of the density", "program": "our DFT code", "known_error": "In our tests on over 100 crystals, our DFT code's and VASP's mean charges of an element differed by 0.01 e in the median, and by about 0.3 e at most, in perchlorates, where our DFT code's match a calculation with all the electrons."}, "notes": ["A Bader charge is not an oxidation state: in a salt it's usually smaller, and in an alloy it also counts how the atoms share the space.", "Our own script averages the atoms' charges, and gives any maximum of the density on a bond between two like atoms of a non-metal or metalloid to those atoms.", "Electrons between the atoms, as in an electride, count as an atom's unless the density has a maximum there."], "caution": "The crystal's structure or ground state is in some doubt; see the notes after the results.", "values": {"mean_charges_e": {"Ni": -0.32, "Al": 2.05, "As": -0.12}, "mean_basin_volumes_Å3": {"Ni": 11.6, "Al": 5.0, "As": 13.7}}, "structure": {"cell": {"a": 5.001, "c": 3.524}, "sites": [["Ni", "2e", 0, 0.5, 0.5], ["Ni", "4j", 0.2488, 0.2488, 0], ["Al", "1b", 0, 0, 0.5], ["As", "1d", 0.5, 0.5, 0.5]], "relaxed_in": "r²SCAN", "starting_structure": "a calculated one from the Alexandria database"}, "ground_state": {"method": "r²SCAN", "program": "our DFT code", "energy_above_hull_meV_per_atom": 34, "magnetic_order": "ferromagnetic", "kind_of_order_is_decided_in_this_method": false}, "notes_on_the_results": {"notes": ["The remaining notes are on the crystal's structure and ground state.", "The magnetic order is undecided, since the lowest states are too close to rank with confidence. DFT often gives a metal weak moments that the real one lacks, so this one's may not be real."]}, "run_times": {"this_property": ["Our DFT code, r²SCAN single point with Bader charges (8 atoms, 980 k-points, spin-polarised): 2.0 min on 4 vCPUs (AMD EPYC)."]}}